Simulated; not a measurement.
{"formula": "BaRuSi", "space_group": "Cmcm", "property": "Bader charges", "method": {"name": "r²SCAN+rVV10, with Bader's analysis of the density", "program": "our DFT code", "known_error": "In our tests on over 100 crystals, our DFT code's and VASP's mean charges of an element differed by 0.01 e in the median, and by about 0.3 e at most, in perchlorates, where our DFT code's match a calculation with all the electrons."}, "notes": ["A Bader charge is not an oxidation state: in a salt it's usually smaller, and in an alloy it also counts how the atoms share the space.", "Our own script averages the atoms' charges, and gives any maximum of the density on a bond between two like atoms of a non-metal or metalloid to those atoms.", "Electrons between the atoms, as in an electride, count as an atom's unless the density has a maximum there."], "caution": "The crystal's structure or ground state is in some doubt; see the notes after the results.", "values": {"mean_charges_e": {"Ba": 1.07, "Ru": -1.03, "Si": -0.04}, "mean_basin_volumes_Å3": {"Ba": 39.5, "Ru": 20.5, "Si": 27.1}}, "structure": {"cell": {"a": 4.254, "b": 19.082, "c": 4.288}, "sites": [["Ba", "4c", 0, 0.1116, 0.25], ["Ru", "4c", 0, 0.7497, 0.25], ["Si", "4c", 0, 0.3031, 0.25]], "relaxed_in": "r²SCAN+rVV10", "starting_structure": "a calculated one from the Alexandria database"}, "ground_state": {"method": "r²SCAN+rVV10", "program": "our DFT code", "energy_above_hull_meV_per_atom": 8, "magnetic_order": "ferromagnetic", "kind_of_order_is_decided_in_this_method": false}, "notes_on_the_results": {"notes": ["The remaining notes are on the crystal's structure and ground state.", "The crystal lies 8 meV per atom above another structure of this formula, one from OQMD in space group P4/nmm.", "The magnetic order is undecided, since no order with opposed spins was tried. DFT often gives a metal weak moments that the real one lacks, so this one's may not be real."]}, "run_times": {"this_property": ["Our DFT code, r²SCAN+rVV10 single point with Bader charges (6 atoms, 560 k-points, spin-polarised): 19 s on 16 vCPUs (AMD EPYC)."]}}